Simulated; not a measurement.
{"title": "Se in place of P, by its depth in InP(001)-2×4 with mixed dimers", "sort": "surface segregation", "process": "epitaxy on InP from the vapour, or its doping, pretreatment or contamination", "equation": "Se (deep) + P (shallow) → Se (shallow) + P (deep)", "surface": "InP(001)-2×4 with mixed dimers: one In–P dimer on a whole layer of paired In atoms. It is clean.", "series": [{"series": "surface segregation, as the dopant changes (its sublattice: anion sites; crystal: InP; face: (001)-2×4 with mixed dimers; cover: none)", "what_changes": "the dopant", "here": "Se"}, {"series": "surface segregation, as the face changes (dopant: Se; its sublattice: anion sites; crystal: InP; cover: none)", "what_changes": "the face", "here": "(001)-2×4 with mixed dimers"}], "method": {"slab": "The slab has 11 atomic layers, and was built at the bulk's r²SCAN+rVV10 lattice constants. Its lowest two layers are held, as is the underside's ending of H on three dangling bonds in four. The top's reconstruction and cover were chosen, and weren't tested against others. The dopant was relaxed from the lattice's sites, and from those with four neighbours in the lattice also with one bond stretched. No other form, such as an interstitial, was searched for. For this record DFT relaxed all but the 56 held atoms of the slab's 188 (In₈₂P₈₁H₂₄Se), in a periodic cell of 16.65 by 16.65 Å at 90° (2.77 nm²) that is 27.5 Å high.", "dft": "Plane-wave PAW DFT in our DFT code, with a cutoff of 510 eV (around which the plane waves fade out), the single k-point (0.25, 0.25), Gaussian smearing of 0.02 eV and a dipole correction. Structures were converged on r²SCAN+rVV10's own forces, to 0.03 eV/Å unless a doubt says otherwise, by our optimiser, in which a learned potential only chooses the next point. Each energy is then a single point with a search for lower electronic states, magnetic ones included. The values in HSE06-D3(BJ), rev-vdW-DF2 and RPBE are such single points on r²SCAN+rVV10's structures, and not those methods' own minima or saddles. RPBE has no dispersion term, so can put a state that dispersion binds, as it does a large adsorbed molecule, far too high.", "search": "Each slab was relaxed by DFT from the built lattice, with no search for rebuilt forms, so a lower form may exist.", "warnings": "The optimiser's points go through the program's interface for dynamics, which can warn of a trajectory's energy whenever the search jumps to an unrelated structure. A real change of electronic state at a given structure shows against its single point, and is then listed as a doubt."}, "known_errors": ["This sort of step missed our check against measurements. Against 6 measured segregation enthalpies on Si(001) and Ge(001), r²SCAN+rVV10 was off by 0.29 eV on average (53% of their mean size), and too low in 4. On the same structures the error was 0.30 eV (53%) in HSE06-D3(BJ), 0.26 eV (47%) in rev-vdW-DF2, 0.28 eV (51%) in RPBE. Of 9 differences over 0.3 eV between those cases, r²SCAN+rVV10 had the right sign in 8, and was off by 0.39 eV (72%) on average. The references are all one laboratory's, from growth that may not have reached equilibrium, and no compound was checked.", "On our structures, mostly of non-metals, VASP's single points repeated 133 of r²SCAN+rVV10's barriers to 0.008 eV on average (1% of their mean size), and 159 reaction energies to 0.012 eV (1%). A finer k-mesh moved such values by under 0.01 eV on average (under 1%), and by 0.17 eV at most.", "Segregation energies can depend more on the k-mesh than that average, where the dopant gives a carrier. A dopant can also give its carrier to the surface's own states, and its energy then needn't have levelled off by the deep reference's layer.", "Energies are electronic ones, extrapolated to no smearing, with no zero-point, thermal or entropy terms and no spin–orbit coupling. They hold for this slab and coverage, and the slab's size wasn't varied for this case."], "doubts": ["Some of these results are doubtful; see the notes after them."], "values": [{"quantity": "segregation energy to the top atomic layer", "definition": "The neutral slab's energy with the Se atom there, less that with it in the seventh atomic layer, so it's negative where the shallower site is favoured. There is one Se atom to 277 Å² of the face, so neither state is the dilute bulk's. Where a layer has several such sites, the lowest counts.", "eV": {"r²SCAN+rVV10": -0.84, "HSE06-D3(BJ)": -0.9, "rev-vdW-DF2": -0.67, "RPBE": -0.6}, "agreement": "The slab's 3 methods with dispersion agree on the sign, and span 0.23 eV, or 27% of r²SCAN+rVV10's value. RPBE, without dispersion, has the same sign as r²SCAN+rVV10."}, {"quantity": "segregation energy to the third atomic layer", "definition": "As for the value before, at this site.", "eV": {"r²SCAN+rVV10": -0.51, "HSE06-D3(BJ)": -0.55, "rev-vdW-DF2": -0.43, "RPBE": -0.4}, "agreement": "The slab's 3 methods with dispersion agree on the sign, and span 0.12 eV, or 24% of r²SCAN+rVV10's value. RPBE, without dispersion, has the same sign as r²SCAN+rVV10."}, {"quantity": "segregation energy to the fifth atomic layer", "definition": "As for the value before, at this site.", "eV": {"r²SCAN+rVV10": -0.12, "HSE06-D3(BJ)": -0.13, "rev-vdW-DF2": -0.09, "RPBE": -0.08}, "agreement": "The slab's 3 methods with dispersion agree on the sign, and span 0.04 eV, or 33% of r²SCAN+rVV10's value. RPBE, without dispersion, has the same sign as r²SCAN+rVV10."}], "states": {"about": "All of these are r²SCAN+rVV10's, unless a key names another method. An atom's number is its place in the cell, and a bonded neighbour is any atom within about 1.3 times the sum of the covalent radii, which at a saddle can be a mere contact. Atoms' moments are Hirshfeld's. A slab's gap and edges are those of the whole thin slab at its k-points, surface states and underside included, so they aren't the material's own. Those points omit Γ, so they can overstate even the slab's gap, and serve only to compare states. The dipole is the whole cell's, and is positive where its positive end is on top.", "each": [{"state": "Se in the top atomic layer", "formula": "In₈₂P₈₁H₂₄Se", "forms_relaxed_by_dft": 1, "bonded_neighbours_Å": {"Se3": "In15 2.66, In2 2.70, In14 2.79"}, "bader_charges_e": {"Se3": -0.82}, "moments_muB": {"cell": 1.0, "In13": 0.41, "In14": 0.19}, "gap_eV": {"r²SCAN+rVV10": 0.66, "HSE06-D3(BJ)": 0.86}, "band_edges_from_the_vacuum_eV": {"r²SCAN+rVV10": {"highest_filled": -4.04, "lowest_empty": -3.38}, "HSE06-D3(BJ)": {"highest_filled": -4.03, "lowest_empty": -3.17}}, "dipole_e_Å": 0.32, "positions_Å": "In2 8.34 7.24 21.29; Se3 8.40 9.92 21.58; In14 6.08 10.33 20.08; In15 10.45 10.33 19.93"}, {"state": "Se in the third atomic layer", "formula": "In₈₂P₈₁H₂₄Se", "forms_relaxed_by_dft": 8, "bonded_neighbours_Å": {"Se30": "In47 2.66, In46 2.67, In14 2.79, In10 2.82"}, "bader_charges_e": {"Se30": -0.92}, "moments_muB": {"cell": 1.0, "In13": 0.41, "In14": 0.17}, "gap_eV": {"r²SCAN+rVV10": 0.63, "HSE06-D3(BJ)": 0.82}, "band_edges_from_the_vacuum_eV": {"r²SCAN+rVV10": {"highest_filled": -4.06, "lowest_empty": -3.43}, "HSE06-D3(BJ)": {"highest_filled": -4.04, "lowest_empty": -3.22}}, "dipole_e_Å": 0.16, "positions_Å": "In10 6.00 6.21 20.39; In14 6.22 10.43 20.29; Se30 6.31 8.29 18.50; In46 4.06 8.36 17.08; In47 8.52 8.32 17.01"}, {"state": "Se in the fifth atomic layer", "formula": "In₈₂P₈₁H₂₄Se", "forms_relaxed_by_dft": 6, "bonded_neighbours_Å": {"Se59": "In75 2.69, In74 2.69, In47 2.70, In43 2.74"}, "bader_charges_e": {"Se59": -0.88}, "moments_muB": {"cell": 1.0, "In5": 0.36, "In6": 0.18}, "gap_eV": {"r²SCAN+rVV10": 0.46, "HSE06-D3(BJ)": 0.63}, "band_edges_from_the_vacuum_eV": {"r²SCAN+rVV10": {"highest_filled": -3.93, "lowest_empty": -3.47}, "HSE06-D3(BJ)": {"highest_filled": -3.88, "lowest_empty": -3.25}}, "dipole_e_Å": -0.05, "positions_Å": "In43 8.36 4.06 17.36; In47 8.39 8.43 17.21; Se59 8.39 6.21 15.67; In74 6.14 6.22 14.18; In75 10.62 6.25 14.17"}, {"state": "Se in the seventh atomic layer", "formula": "In₈₂P₈₁H₂₄Se", "forms_relaxed_by_dft": 4, "bonded_neighbours_Å": {"Se93": "In109 2.72, In110 2.73, In77 2.75, In73 2.75"}, "bader_charges_e": {"Se93": -0.88}, "moments_muB": {"cell": 1.0, "In13": 0.38, "In14": 0.2}, "gap_eV": {"r²SCAN+rVV10": 0.53, "HSE06-D3(BJ)": 0.7}, "band_edges_from_the_vacuum_eV": {"r²SCAN+rVV10": {"highest_filled": -3.95, "lowest_empty": -3.42}, "HSE06-D3(BJ)": {"highest_filled": -3.92, "lowest_empty": -3.21}}, "dipole_e_Å": -0.28, "positions_Å": "In73 2.10 6.09 14.47; In77 2.09 10.55 14.45; Se93 2.11 8.32 12.85; In109 -0.09 8.32 11.25; In110 4.37 8.33 11.32"}]}, "notes_on_the_results": {"doubts": ["In the deep reference the dopant's carrier lies mostly on atoms of the surface. So that is no neutral dopant in the bulk, and each value depends on the reference's depth, through the two charges' attraction."]}, "run_times": ["r²SCAN+rVV10 relaxation in our DFT code, with the learned potential PET-MAD choosing the steps, 19 runs (188 atoms): 976 to 7,579 s each on 32 vCPUs (AMD EPYC, Intel Xeon).", "r²SCAN+rVV10 single point in our DFT code, with a search for lower electronic states, 19 runs (188 atoms): 235 to 903 s each on 32 vCPUs (AMD EPYC, Intel Xeon).", "rev-vdW-DF2 single point in our DFT code, with a search for lower electronic states, 4 runs (188 atoms): 217 to 494 s each on 32 vCPUs (AMD EPYC, Intel Xeon).", "RPBE single point in our DFT code, with a search for lower electronic states, 4 runs (188 atoms): 233 to 626 s each on 32 vCPUs (AMD EPYC, Intel Xeon).", "HSE06-D3(BJ) single point in our DFT code, with a search for lower electronic states, 4 runs (188 atoms): 49 to 64 s each on one H100."]}